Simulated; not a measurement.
{"formula": "Rb4LiCu3F12", "space_group": "I4/mmm", "property": "electric field gradients and quadrupole couplings", "method": {"name": "r²SCAN", "program": "dft", "known_error": "In our tests on 74 crystals, none a known magnet or with a U, 83 quadrupole couplings lay typically 10% from the measured ones, but small ones can be far off, and in four salts with nearly degenerate d orbitals Fe's Mössbauer splittings were mostly 1.6 to 3 times too large."}, "notes": ["The gradients are for atoms at rest. Vzz is the tensor's principal value of largest size. A coupling is the size of eQVzz/h, for the isotope's tabulated quadrupole moment Q (Stone, IAEA, INDC(NDS)-0833, 2021). A site's number counts its element's sites in the structure's order.", "The gradients are those of the magnetic state, whose order, uneven filling of the orbitals or slight distortion can give a site a gradient or an asymmetry that the structure's symmetry forbids. Where it makes a site's atoms differ, the largest is given. An NQR line leaves out the hyperfine field of that order, which would split it.", "The remaining notes are on the crystal's structure and ground state.", "r²SCAN can choose the wrong magnetic order, or give one to a crystal that really has none."], "caution": "The crystal's structure or ground state is in some doubt; see the notes after the results.", "values": {"sites": {"Rb": {"Vzz_1e21_V_per_m2": -0.64, "asymmetry": 0.31, "isotope": "87Rb", "quadrupole_coupling_size_MHz": 2.05, "highest_NQR_line_MHz": 1.04}, "Li": {"Vzz_1e21_V_per_m2": -0.11, "asymmetry": 0.0, "isotope": "7Li", "quadrupole_coupling_size_MHz": 0.106, "highest_NQR_line_MHz": 0.053}, "Cu1": {"Vzz_1e21_V_per_m2": 4.21, "asymmetry": 0.0, "Vzz_axis": "along c (towards a neighbouring F)", "isotope": "63Cu", "quadrupole_coupling_size_MHz": 22.4, "highest_NQR_line_MHz": 11.2}, "Cu2": {"Vzz_1e21_V_per_m2": -15.5, "asymmetry": 0.44, "Vzz_axis": "at right angles to c", "isotope": "63Cu", "quadrupole_coupling_size_MHz": 82.5, "highest_NQR_line_MHz": 42.5}, "F1": {"Vzz_1e21_V_per_m2": 15.4, "asymmetry": 0.0}, "F2": {"Vzz_1e21_V_per_m2": 12.4, "asymmetry": 0.0}, "F3": {"Vzz_1e21_V_per_m2": 11.9, "asymmetry": 0.07}, "F4": {"Vzz_1e21_V_per_m2": 13.9, "asymmetry": 0.0}}}, "structure": {"cell": {"a": 8.29, "c": 7.94}, "sites": [["Rb", "8f", 0.25, 0.25, 0.25], ["Li", "2a", 0, 0, 0], ["Cu", "2b", 0, 0, 0.5], ["Cu", "4c", 0, 0.5, 0], ["F", "4d", 0, 0.5, 0.25], ["F", "4e", 0, 0, 0.2579], ["F", "8i", 0.273, 0, 0], ["F", "8j", 0.2638, 0.5, 0]], "relaxed_in": "r²SCAN", "starting_structure": "a guess, made by putting other elements into another crystal's structure, and relaxing or resizing it with learned potentials"}, "ground_state": {"method": "r²SCAN", "program": "dft", "energy_above_hull_meV_per_atom": 0, "magnetic_order": "antiferromagnetic", "kind_of_order_is_decided_in_this_method": false}, "notes_on_the_results": {"notes": ["By Löwdin's projections, Cu1's d orbitals hold 8.92 electrons, and dxy + dx²−y² − (dxz + dyz)/2 − dz² is +0.14, with z along the axis of Vzz; Cu2's d orbitals hold 9.11 electrons, and dxy + dx²−y² − (dxz + dyz)/2 − dz² is −0.54, with z along the axis of Vzz. These counts move charge from anions to cations, so they compare only between sites with like neighbours, and to about 0.03 electron. A positive imbalance makes Vzz more positive, but uneven p orbitals, which aren't counted, often outweigh it.", "The remaining notes are on the crystal's structure and ground state.", "The crystal's relaxation began in space group Im-3m with 20 atoms in the primitive cell, and didn't keep that symmetry.", "The magnetic order is undecided, since the states that were compared may fill their orbitals differently.", "Against the structure on which the magnetic orders were first compared, the lowest one's relaxation strains the crystal by up to 2.6% and shifts atoms by up to 0.11 Å.", "Without a U, the gap in r²SCAN of a compound with moments on an open d shell can be several times too narrow."]}, "run_times": {"this_property": ["r²SCAN single point with electric field gradients (40 atoms, 256 k-points, spin-polarised): 94 s on 16 vCPUs (Intel Xeon).", "r²SCAN single point (40 atoms, 256 k-points, spin-polarised): 46 s on 16 vCPUs (AMD EPYC).", "Together these used 37 vCPU-minutes."]}}